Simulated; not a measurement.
{"formula": "Y2MgVO6", "space_group": "C2/m", "property": "relaxed structure and formation energy", "method": {"name": "r²SCAN+U (U = 1 eV on V)", "program": "dft", "known_error": "On oxides and halides with a U in our tests, it missed measured formation enthalpies by 0.03 eV per atom and volumes by 1% on average. Its competing phases and elements may have used any of our builds. Put on one zero, their energies agreed within 0.13 meV per atom in nine of ten, but about one magnetic run in fifty ended in another state."}, "notes": ["A learned potential took the relaxation's first steps, and DFT finished it. No distortion of lower symmetry was looked for, except any that an order of spins or orbitals brings, so the crystal may be unstable against one.", "The hull is built from a list of measured and predicted phases of these elements, in the same method. Most of those were relaxed by a learned potential and then loosely by DFT, which in a few left the potential's cell as it was.", "The energies of the metals with a U, and of O₂, F₂ and Cl₂, each have a shift that is fitted to measured formation enthalpies.", "A label such as O1 counts that element's sites, in the structure's order.", "The formation energy is relative to hcp Y (ferromagnetic in r²SCAN, unlike the real metal; the moments lower that metal by about 40 meV per Y atom), hcp Mg, V's fitted energy and O₂'s fitted energy.", "Its gap is called direct or indirect in the zone of the magnetic cell, which is twice as large as the crystal's primitive cell and folds its bands.", "In our tests on six oxides and oxyhalides of Ti or V with one d electron, the gap in r²SCAN with a U was 0.1 to 0.7 eV too narrow in three, but about 0.8 too wide in the three whose measured gaps are only 0.1 to 0.2 eV.", "r²SCAN+U can choose the wrong magnetic order, or give one to a crystal that really has none.", "A U can give moments to a compound with one d electron that really has none, as it does the metal SrVO₃, and VO₂, whose ions really pair."], "caution": "Some of these results are doubtful; see the notes after them.", "values": {"formation_energy_eV_per_atom": -3.329, "energy_above_hull_meV_per_atom": 58, "band_gap_eV": 1.36, "gap_is_direct": false, "least_direct_gap_eV": 1.38, "density_g_per_cm3": 5.19, "volume_Å3_per_atom": 11.17, "magnetic_order": "antiferromagnetic", "kind_of_order_is_decided_in_this_method": true, "net_moment_μB_per_formula_unit": 0.0, "dimensions_of_bonding": 3, "is_polar": false, "nearest_neighbours_Å": {"V–O": 1.89, "Mg–O": 2.0, "Y–O": 2.25}, "neighbours": {"Y": "7 O (5 at 2.25 to 2.30 and 2 at 2.81 Å) [5 more O at 3.14 to 3.16 Å]", "Mg": "6 O (4 at 2.00 and 2 at 2.12 Å) [MgO₆ octahedron, angles 86 to 94°]", "V": "6 O (2 at 1.89 and 4 at 1.95 Å) [VO₆ octahedron, angles 86 to 94°]", "O1": "1 V at 1.89 Å, 1 Mg at 2.12 Å and 3 Y (1 at 2.25 and 2 at 2.81 Å)", "O2": "1 V at 1.95 Å, 1 Mg at 2.00 Å and 2 Y at 2.29 and 2.30 Å"}, "shortest_distances_of_other_pairs_Å": {"Y–Mg": 3.19, "Y–V": 3.19, "Y–Y": 3.62, "Mg–V": 3.82}, "lowest_mixture_of_other_formulas": [{"formula": "YVO4", "space_group": "I4_1/amd", "share_of_atoms": 0.3, "formation_energy_eV_per_atom": -3.222, "structure_is_from": "the Materials Project"}, {"formula": "Y2O3", "space_group": "Ia-3", "share_of_atoms": 0.25, "formation_energy_eV_per_atom": -3.96, "structure_is_from": "the Materials Project"}, {"formula": "YVO3", "space_group": "Pnma", "share_of_atoms": 0.25, "formation_energy_eV_per_atom": -3.285}, {"formula": "MgO", "space_group": "Fm-3m", "share_of_atoms": 0.2, "formation_energy_eV_per_atom": -3.047, "structure_is_from": "the Materials Project"}], "energy_above_that_mixture_meV_per_atom": 58}, "structure": {"cell": {"a": 9.347, "b": 5.411, "c": 5.407, "beta": 125.19}, "sites": [["Y", "4i", 0.2503, 0, 0.7779], ["Mg", "2a", 0, 0, 0], ["V", "2d", 0, 0.5, 0.5], ["O", "4i", 0.2658, 0, 0.3783], ["O", "8j", 0.065, 0.2533, 0.8106]], "relaxed_in": "r²SCAN+U (U = 1 eV on V)", "before_relaxation": {"source": "a calculated one from the Alexandria database", "space_group": "C2/m", "cell": {"a": 9.493, "b": 5.485, "c": 5.456, "beta": 124.94}, "sites": [["Y", "4i", 0.2504, 0, 0.7808], ["Mg", "2a", 0, 0, 0], ["V", "2d", 0, 0.5, 0.5], ["O", "4i", 0.2665, 0, 0.3827], ["O", "8j", 0.0671, 0.2529, 0.8132]]}}, "notes_on_the_results": {"notes": ["Through its 7 O, Y shares edges with 4 Y, 3 Mg and 3 V, and corners with 2 Y, 1 Mg and 1 V. Through its 6 O, Mg shares edges with 6 Y, and corners with 2 Y and 6 V. Through its 6 O, V shares edges with 6 Y, and corners with 2 Y and 6 Mg.", "Another structure of this formula, one built by analogy with a form of La₂MgVO₆, in space group R-3, lies 12 meV per atom above the crystal.", "Occupations of the d shells' natural orbitals, out of 1 for each spin, with U = 1 eV on V: V, majority 0.99, 0.37, 0.30, 0.21 × 2 and minority 0.32, 0.30, 0.18, 0.17, 0.12.", "The electrons with a U may settle in several states, and this is the lowest that a search found in this cell."]}, "run_times": {"relaxation_and_ground_state": ["The learned potential PET-OMat, first guess at the structure, which DFT may not use (10 atoms): 11 s on 4 vCPUs (AMD EPYC).", "r²SCAN+U single point, 13 runs: from 6 s (10 atoms, 72 k-points, light settings) to 21 s (20 atoms, 50 k-points, spin-polarised, light settings) on 4 vCPUs (AMD EPYC), summing to 2.7 min.", "r²SCAN+U single point, 5 runs (spin-polarised): from 11 s (20 atoms, 48 k-points, light settings) to 26 s (20 atoms, 192 k-points) on 16 vCPUs (AMD EPYC), summing to 72 s.", "r²SCAN+U search for the lowest filling of the orbitals, 2 runs (spin-polarised, light settings): 12 s (20 atoms, 12 k-points) and 30 s (10 atoms, 24 k-points) on 4 vCPUs (AMD EPYC).", "r²SCAN+U relaxation (10 atoms, 72 k-points, spin-polarised, 7 steps): 12 s on 16 vCPUs (AMD EPYC).", "r²SCAN+U single point with band energies, 2 runs (20 atoms, 192 k-points, spin-polarised): 24 s (bands at 39 k-points) and 35 s (bands at 154 k-points) on 16 vCPUs (AMD EPYC).", "Together these used 52 vCPU-minutes."]}}